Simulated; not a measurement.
{"formula": "ScMnGe", "space_group": "P-62m", "property": "magnetic ground state among collinear orders", "method": {"name": "r²SCAN", "program": "dft", "known_error": "On metals of V to Ni other than oxides and halides in our tests, it told rightly whether a magnet has a net moment or is an antiferromagnet in 82 of 96, made strong magnets' net moments 14% too large on average, and gave moments to 13 of 22 that have no magnetic order."}, "notes": ["The moments are spins alone, and a site's is that within a sphere whose radius is about 0.4 of its atom's shortest bond.", "A label such as Ge2 counts that element's sites, in the structure's order.", "r²SCAN can give a metal moments that are too large, or that the real one lacks, and can choose the wrong order.", "r²SCAN's large moments on Mn made several metals' volumes over 5% too large in our tests."], "caution": "Some of these results are doubtful; see the notes after them.", "values": {"magnetic_order": "antiferromagnetic", "kind_of_order_is_decided_in_this_method": true, "net_moment_μB_per_formula_unit": 0.0, "site_moments_μB": {"Sc": [0.27, -0.27, 0.07, -0.07, 0.04, -0.04], "Mn": [3.54, -3.54], "Ge2": [0.06, -0.06, 0.0]}, "list_of_orders": [{"order": "the ground state's order (spins opposed in 2/3 of the Mn–Mn pairs at 2.96 Å, none at 3.88 Å, 1/3 at 4.53 Å and 2/3 at 6.84 Å)", "energy_meV_per_magnetic_atom": -28}, {"order": "spins opposed in 2/3 of the Mn–Mn pairs at 2.96 Å, none at 3.88 Å, 2/3 at 4.53 Å and 2/3 at 6.84 Å", "energy_meV_per_magnetic_atom": -4.0}, {"order": "parallel spins", "energy_meV_per_magnetic_atom": 0}, {"order": "spins opposed in 2/3 of the Mn–Mn pairs at 2.96 Å, none at 3.88 Å, 2/3 at 4.53 Å and none at 6.84 Å", "energy_meV_per_magnetic_atom": 3.5}]}, "structure": {"cell": {"a": 6.726, "c": 3.965}, "sites": [["Sc", "3f", 0.4185, 0, 0], ["Mn", "3g", 0.7582, 0, 0.5], ["Ge", "1a", 0, 0, 0], ["Ge", "2d", "1/3", "2/3", 0.5]], "relaxed_in": "r²SCAN", "starting_structure": "a calculated one from the Materials Project"}, "ground_state": {"method": "r²SCAN", "program": "dft", "energy_above_hull_meV_per_atom": 0}, "notes_on_the_results": {"notes": ["By their coarse meshes of k-points, the list's energies can be several meV off.", "Spins are opposed in 2/3 of the Mn–Mn pairs at 2.82 Å and in none at 3.97 Å. The spins form (100) layers 1.4 to 3.0 Å apart, three up and three down.", "This is the lowest state found from nine collinear starts. The list's distances and energies, per Mn, are from rougher runs with fewer k-points, on the structure relaxed from parallel spins. With the two compared states relaxed and with the full k-points, this state lies 54 meV per Mn below parallel spins. The list leaves out further states, from +9.3 up.", "In its magnetic order, a distortion strains the crystal by up to 0.4% and shifts atoms by up to 0.03 Å, which is averaged out in the structure that is given."]}}